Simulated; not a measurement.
{"formula": "ZrMnAu6", "space_group": "C2/m", "property": "electric field gradients and quadrupole couplings", "method": {"name": "r²SCAN", "program": "dft", "known_error": "These runs use the DFT code's usual PAW data, as the ground state did."}, "notes": ["The gradients are for atoms at rest. Vzz is the tensor's principal value of largest size. A coupling is the size of eQVzz/h, for the isotope's tabulated quadrupole moment Q (Stone, IAEA, INDC(NDS)-0833, 2021). A site's number counts its element's sites in the structure's order.", "Spin–orbit coupling is left out, which can move the gradients at and beside Au. In our tests it moved some heavy elements' by next to nothing, and Bi's in Bi₂Se₃ by over half.", "The gradients are those of the magnetic state, whose order, uneven filling of the orbitals or slight distortion can give a site a gradient or an asymmetry that the structure's symmetry forbids. Where it makes a site's atoms differ, the largest is given. An NQR line leaves out the hyperfine field of that order, which would split it.", "The remaining notes are on the crystal's structure and ground state.", "r²SCAN can give a metal moments that are too large, or that the real one lacks, and can choose the wrong order."], "caution": "Some of these results are doubtful; see the notes after them.", "values": {"sites": {"Zr": {"Vzz_1e21_V_per_m2": 3.15, "asymmetry": 0.64, "isotope": "91Zr", "quadrupole_coupling_size_MHz": 13.4, "highest_NQR_line_MHz": 3.76}, "Mn": {"Vzz_1e21_V_per_m2": 0.46, "asymmetry": 0.82, "isotope": "55Mn", "quadrupole_coupling_size_MHz": 3.68, "highest_NQR_line_MHz": 1.0}, "Au1": {"Vzz_1e21_V_per_m2": -6.35, "asymmetry": 0.44, "Vzz_axis": "at 34° to its shortest bond (to Mn)", "isotope": "197Au", "quadrupole_coupling_size_MHz": 84.0, "highest_NQR_line_MHz": 43.4}, "Au2": {"Vzz_1e21_V_per_m2": -3.99, "asymmetry": 0.88, "Vzz_axis": "at 60° to its shortest bond (to Au)", "isotope": "197Au", "quadrupole_coupling_size_MHz": 52.7, "highest_NQR_line_MHz": 29.6}, "Au3": {"Vzz_1e21_V_per_m2": -2.7, "asymmetry": 0.98, "isotope": "197Au", "quadrupole_coupling_size_MHz": 35.7, "highest_NQR_line_MHz": 20.5}}}, "structure": {"cell": {"a": 9.07, "b": 4.198, "c": 8.406, "beta": 117.9}, "sites": [["Zr", "2a", 0, 0, 0], ["Mn", "2c", 0, 0, 0.5], ["Au", "4i", 0.2478, 0, 0.8708], ["Au", "4i", 0.252, 0, 0.3789], ["Au", "4i", 0.5, 0, 0.2502]], "relaxed_in": "r²SCAN", "starting_structure": "a calculated one from the Alexandria database"}, "ground_state": {"method": "r²SCAN", "program": "dft", "energy_above_hull_meV_per_atom": 47, "magnetic_order": "ferromagnetic"}, "notes_on_the_results": {"notes": ["At Au3, a coarser mesh of k-points changes the gradient by 6%.", "By Löwdin's projections in the DFT code, Au1's d orbitals hold 9.64 electrons, and dxy + dx²−y² − (dxz + dyz)/2 − dz² is +0.01, with z along the axis of Vzz; Au2's d orbitals hold 9.72 electrons, and dxy + dx²−y² − (dxz + dyz)/2 − dz² is 0.00, with z along the axis of Vzz; Au3's d orbitals hold 9.69 electrons, and dxy + dx²−y² − (dxz + dyz)/2 − dz² is −0.02, with z along the axis of Vzz. These counts move charge from anions to cations, so they compare only between sites with like neighbours, and to about 0.03 electron. A positive imbalance makes Vzz more positive, but uneven p orbitals, which aren't counted, often outweigh it.", "The gradient at Au1, Au2 and Au3 is less sure than the known error says. Those of linear gold(I) were 11 to 38% too small, and those of square-planar gold(III) up to 1.9 mm/s off, most of all where the measured one is near zero.", "At Zr and Mn, a coarser mesh of k-points may change the gradient by up to a quarter, or by 0.04 × 10²¹ V/m² where it is small.", "Where the asymmetry is near 1, Vzz's sign and axis say little."]}, "run_times": {"this_property": ["r²SCAN single point with electric field gradients (8 atoms, 2,880 k-points, spin-polarised): 3.7 min on 16 vCPUs (Intel Xeon).", "r²SCAN single point with electric field gradients on a coarser k-mesh as a check (8 atoms, 1,344 k-points, spin-polarised): 64 s on 16 vCPUs (Intel Xeon).", "r²SCAN single point (8 atoms, 768 k-points, spin-polarised): 66 s on 16 vCPUs (AMD EPYC).", "Together these used 94 vCPU-minutes."]}}